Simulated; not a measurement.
{"formula": "Li2AgTcCl8", "space_group": "C2/m", "property": "electric field gradients and quadrupole couplings", "method": {"name": "r²SCAN", "program": "dft", "known_error": "In our tests on 74 crystals, none a known magnet or with a U, 83 quadrupole couplings lay typically 10% from the measured ones, but small ones can be far off, and in four salts with nearly degenerate d orbitals Fe's Mössbauer splittings were mostly 1.6 to 3 times too large."}, "notes": ["The gradients are for atoms at rest. Vzz is the tensor's principal value of largest size. A coupling is the size of eQVzz/h, for the isotope's tabulated quadrupole moment Q (Stone, IAEA, INDC(NDS)-0833, 2021). A site's number counts its element's sites in the structure's order.", "The gradients are those of the magnetic state, whose order, uneven filling of the orbitals or slight distortion can give a site a gradient or an asymmetry that the structure's symmetry forbids. Where it makes a site's atoms differ, the largest is given. An NQR line leaves out the hyperfine field of that order, which would split it.", "The remaining notes are on the crystal's structure and ground state.", "r²SCAN can choose the wrong magnetic order, or give one to a crystal that really has none."], "caution": "The crystal's structure or ground state is in some doubt; see the notes after the results.", "values": {"sites": {"Li": {"Vzz_1e21_V_per_m2": 0.084, "asymmetry": 0.13, "isotope": "7Li", "quadrupole_coupling_size_MHz": 0.081, "highest_NQR_line_MHz": 0.041}, "Ag": {"Vzz_1e21_V_per_m2": -5.12, "asymmetry": 0.38}, "Tc": {"Vzz_1e21_V_per_m2": 0.41, "asymmetry": 0.25, "isotope": "99Tc", "quadrupole_coupling_size_MHz": 1.29, "highest_NQR_line_MHz": 0.214}, "Cl1": {"Vzz_1e21_V_per_m2": 17.8, "asymmetry": 0.3, "Vzz_axis": "along b (towards a neighbouring Ag)", "isotope": "35Cl", "quadrupole_coupling_size_MHz": 35.1, "highest_NQR_line_MHz": 17.8}, "Cl2": {"Vzz_1e21_V_per_m2": 16.0, "asymmetry": 0.29, "Vzz_axis": "along b (towards a neighbouring Tc)", "isotope": "35Cl", "quadrupole_coupling_size_MHz": 31.6, "highest_NQR_line_MHz": 16.0}, "Cl3": {"Vzz_1e21_V_per_m2": -14.4, "asymmetry": 0.73, "Vzz_axis": "along b", "isotope": "35Cl", "quadrupole_coupling_size_MHz": 28.5, "highest_NQR_line_MHz": 15.5}, "Cl4": {"Vzz_1e21_V_per_m2": 15.0, "asymmetry": 0.51, "Vzz_axis": "towards a neighbouring Tc", "isotope": "35Cl", "quadrupole_coupling_size_MHz": 29.6, "highest_NQR_line_MHz": 15.4}}}, "structure": {"cell": {"a": 9.332, "b": 7.897, "c": 7.707, "beta": 95.07}, "sites": [["Li", "4i", 0.4577, 0, 0.7514], ["Ag", "2a", 0, 0, 0], ["Tc", "2c", 0, 0, 0.5], ["Cl", "4g", 0, 0.3047, 0], ["Cl", "4h", 0, 0.2999, 0.5], ["Cl", "4i", 0.1654, 0, 0.288], ["Cl", "4i", 0.1893, 0, 0.7233]], "relaxed_in": "r²SCAN", "starting_structure": "a calculated one from the Alexandria database"}, "ground_state": {"method": "r²SCAN", "program": "dft", "energy_above_hull_meV_per_atom": 41, "magnetic_order": "antiferromagnetic"}, "notes_on_the_results": {"notes": ["By Löwdin's projections, Cl1's p orbital along the axis of Vzz holds 1.67 electrons, and the two across it 1.96 each on average; Cl2's p orbital along the axis of Vzz holds 1.65 electrons, and the two across it 1.92 each on average; Cl4's p orbital along the axis of Vzz holds 1.65 electrons, and the two across it 1.90 each on average. These counts move charge from anions to cations, so they compare only between sites with like neighbours, and to about 0.03 electron. In our tests such counts followed large changes of a gradient, but not always those of about 10%.", "The remaining notes are on the crystal's structure and ground state.", "Without a U, the gap in r²SCAN of a compound with moments on an open d shell can be several times too narrow."]}, "run_times": {"this_property": ["r²SCAN single point with electric field gradients (24 atoms, 72 k-points, spin-polarised): 16 s on 16 vCPUs (AMD EPYC).", "r²SCAN single point (24 atoms, 72 k-points, spin-polarised): 36 s on 16 vCPUs (AMD EPYC).", "Together these used 14 vCPU-minutes."]}}